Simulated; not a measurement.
{"formula": "SrGa2Si2", "space_group": "P-3m1", "property": "Bader charges", "method": {"name": "r²SCAN, with Bader's analysis of the density", "program": "our DFT code", "known_error": "In our tests on over 100 crystals, our DFT code's and VASP's mean charges of an element differed by 0.01 e in the median, and by about 0.3 e at most, in perchlorates, where our DFT code's match a calculation with all the electrons."}, "notes": ["A Bader charge is not an oxidation state: in a salt it's usually smaller, and in an alloy it also counts how the atoms share the space.", "Our own script averages the atoms' charges, and gives any maximum of the density on a bond between two like atoms of a non-metal or metalloid to those atoms.", "Electrons between the atoms, as in an electride, count as an atom's unless the density has a maximum there."], "values": {"mean_charges_e": {"Sr": 1.36, "Ga": 0.22, "Si": -0.9}, "mean_basin_volumes_Å3": {"Sr": 19.6, "Ga": 19.1, "Si": 27.2}}, "structure": {"cell": {"a": 4.182, "c": 7.406}, "sites": [["Sr", "1a", 0, 0, 0], ["Ga", "2d", "1/3", "2/3", 0.3607], ["Si", "2d", "1/3", "2/3", 0.719]], "relaxed_in": "r²SCAN", "starting_structure": "a calculated one from the Alexandria database"}, "ground_state": {"method": "r²SCAN", "program": "our DFT code", "energy_above_hull_meV_per_atom": 114, "magnetic_order": "none"}, "run_times": {"this_property": ["Our DFT code, r²SCAN single point with Bader charges (5 atoms, 972 k-points): 8 s on 4 vCPUs (AMD EPYC)."]}}